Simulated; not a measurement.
{"formula": "Rh5Zn4In", "space_group": "P4/mmm", "property": "optical response and colour of a metal", "method": {"name": "r²SCAN", "program": "dft", "known_error": "In our tests on 21 metals, its reflectance near 633 nm missed the measured one by 4 percentage points in the median, but by 19 to 28 in copper, TiN and AuAl₂, and in an earlier test by 38 in VN."}, "notes": ["The spectrum is that of independent particles, without local fields or spin–orbit coupling. The free electrons' damping isn't calculated, but taken as 0.1 eV. The transitions between bands are smeared by 0.1 eV, and their lifetimes, which would smooth peaks and dips, are left out.", "A reflectance is a flat surface's at normal incidence, and the colour is that of its mirror reflection in daylight. They and ε are means over polarisations. The film is free-standing and has that mean ε, and the sunlight is AM1.5G. The sphere is far smaller than the wavelength, and a value for a range is a mean over photon energy. The dip is the lowest clear local minimum from 390 to 750 nm, and its place is only rough.", "The lowest plasmon is taken as the first energy at which ε₁ rises through zero with an ε₂ under 2, or under 5 if that zero is sharp. The strongest peak of energy loss can lie far higher. Over 8 eV ε₁ often grazes zero, so the plasmon can be many eV wide, and another zero could have counted. Its energy hasn't been tested against measurement."], "structure": {"cell": {"a": 3.036, "c": 15.096}, "sites": [["Rh", "1a", 0, 0, 0], ["Rh", "2g", 0, 0, 0.1937], ["Rh", "2g", 0, 0, 0.3883], ["Zn", "2h", 0.5, 0.5, 0.0966], ["Zn", "2h", 0.5, 0.5, 0.2893], ["In", "1d", 0.5, 0.5, 0.5]], "relaxed_in": "r²SCAN", "starting_structure": "a calculated one from the Alexandria database"}, "values": {"unscreened_plasma_energy_of_free_electrons_eV": 6.16, "least_unscreened_plasma_energy_over_polarisations_eV": 5.39, "polarisation_of_plasmon_and_onset": "across c", "lowest_plasmon_eV": 18.6, "interband_onset_eV": null, "reflectance_percent": {"450 nm": 55, "550 nm": 52, "633 nm": 51, "650 nm": 51}, "permittivity_at_633_nm": {"ε1": -0.63, "ε2": 16}, "dip_in_reflectance": {"wavelength_nm": 700, "reflectance_percent": 50}, "interband_ε2": {"0.5 eV": 38, "0.75 eV": 18, "1 eV": 13, "1.25 eV": 11, "1.5 eV": 12, "2 eV": 16, "3 eV": 9.9, "5 eV": 4.7}, "plasmonic_quality_−ε1/ε2_at_633_nm": 0.04, "colour_CIELAB": {"L*": 77, "a*": -1, "b*": -1, "C*": 2}, "sunlight_absorbed_by_an_opaque_piece_percent": 38, "daylight_through_a_10_nm_film_percent": 27, "width_of_hyperbolic_range_eV": 0.0, "absorption_of_a_small_sphere_in_water_um2_per_um3": {"400 to 700 nm": 19, "700 to 1350 nm": 7.8}, "mean_interband_ε2_from_800_to_2500_nm": 16}, "ground_state": {"method": "r²SCAN", "program": "dft", "energy_above_hull_meV_per_atom": 6, "magnetic_order": "none"}, "notes_on_the_results": {"notes": ["The free electrons' plasma energy is 6.16 eV (6.5 across c and 5.4 along c). The plasmon is given for light polarised across c, where the crystal conducts best. That polarisation's ε₁ first rises through zero at 1.86 eV, but with an ε₂ of 15 that is too damped to count as a plasmon. The lowest zero that is sharp, or has little loss, is the plasmon at 18.60 eV.", "Up to 8 eV, the mean ε₂ of the transitions between bands has local peaks of 16 at 2.2 eV and 8.5 at 5.6 eV. For light polarised across c, the ε₂ of the transitions between bands is already over 1 at 0.3 eV, the lowest energy that is looked at, so no onset is given. A clear window, in which it stays under 1 just above the plasmon, is looked for only where the plasmon lies under 5 eV.", "At 633 nm, depending on the polarisation, it reflects 50% across c and 53% along c, a contrast of 3 points.", "Between 0.5 and 5 eV, a small sphere of it in water absorbs with its most prominent peak at 4.39 eV, where its cross-section for each volume is 66 μm² per μm³ and ε is −0.54 + 5.4i for the polarisation that absorbs most. The sphere's plasmon needs ε₁ near −3.5 and a small ε₂.", "From 5.75 eV to 5.93 eV, ε₁ is negative for one polarisation and positive for another, and that is the widest of several such stretches. But to count as hyperbolic it has to be larger in size than ε₂ in both, and no such range is 0.05 eV wide. Within that stretch it comes nearest at 5.84 eV, where ε is −0.25 + 7.2i across c and 1.7 + 6.6i along c."]}, "run_times": {"this_property": ["r²SCAN single point with independent-particle optics (10 atoms, 392 k-points, 144 bands, k·p interpolation between the k-points): 2.2 min on 4 vCPUs (AMD EPYC)."]}}